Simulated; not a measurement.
{"formula": "BaAc2PtO5", "space_group": "P4/mbm", "property": "band gap", "method": {"name": "HSE06, without phonons or spin–orbit coupling, but for the values that name the coupling", "program": "dft", "known_error": "We have no test on such crystals, and in our tests on nine compounds of Pd, Pt or Ir without moments, none an oxide, fluoride or chloride, HSE06 missed the measured gap by 0.3 eV on average, either way."}, "notes": ["If this gap lies between the filled and the empty d levels of Pt, excitations within that shell can absorb light far below it.", "The change that spin–orbit coupling makes to the gap is from HSE06 made self-consistent with it."], "structure": {"cell": {"a": 7.13, "c": 5.987}, "sites": [["Ba", "2a", 0, 0, 0], ["Pt", "2d", 0, 0.5, 0], ["Ac", "4h", 0.1747, 0.6747, 0.5], ["O", "2b", 0, 0, 0.5], ["O", "8k", 0.3595, 0.8595, 0.241]], "relaxed_in": "r²SCAN", "starting_structure": "a guess, made by putting other elements into another crystal's structure, and relaxing or resizing it with learned potentials"}, "values": {"band_gap_eV": 3.61, "gap_type": "indirect", "valence_top_at": "Z", "conduction_bottom_at": "M", "least_direct_gap_eV": 3.99, "least_direct_gap_at": "M", "band_gap_with_spin_orbit_eV": 3.45, "least_direct_gap_with_spin_orbit_eV": 3.67}, "ground_state": {"method": "r²SCAN", "program": "dft", "energy_above_hull_meV_per_atom": 0, "band_gap_eV": 2.69, "band_gap_with_spin_orbit_eV": 2.54, "magnetic_order": "none"}, "run_times": {"this_property": ["HSE06 single point with band energies, 2 runs (18 atoms): 19 s (3×3×3 k-mesh, bands at 2 k-points) and 37 s (36 k-points, bands at 5 k-points) on 32 vCPUs (Intel Xeon).", "HSE06+SOC single point with band energies (18 atoms, 3×3×3 k-mesh, bands at 2 k-points): 85 min on 16 vCPUs (Intel Xeon).", "Together these used 23 vCPU-hours."]}}